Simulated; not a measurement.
{"formula": "Ba2ZnSn", "space_group": "P2_1/m", "property": "Bader charges", "method": {"name": "r²SCAN, with Bader's analysis of the density", "program": "our DFT code", "known_error": "In our tests on over 100 crystals, our DFT code's and VASP's mean charges of an element differed by 0.01 e in the median, and by about 0.3 e at most, in perchlorates, where our DFT code's match a calculation with all the electrons."}, "notes": ["A Bader charge is not an oxidation state: in a salt it's usually smaller, and in an alloy it also counts how the atoms share the space.", "Our own script averages the atoms' charges, and gives any maximum of the density on a bond between two like atoms of a non-metal or metalloid to those atoms.", "Electrons between the atoms, as in an electride, count as an atom's unless the density has a maximum there.", "The values leave out spin–orbit coupling."], "caution": "The crystal's structure or ground state is in some doubt; see the notes after the results.", "structure": {"cell": {"a": 7.096, "b": 4.823, "c": 9.502, "beta": 109.67}, "sites": [["Ba", "2e", 0.2117, 0.25, 0.4178], ["Ba", "2e", 0.2232, 0.25, 0.9397], ["Zn", "2e", 0.6145, 0.25, 0.778], ["Sn", "2e", 0.6388, 0.25, 0.2858]], "relaxed_in": "r²SCAN", "starting_structure": "a calculated one from the Alexandria database"}, "values": {"mean_charges_e": {"Ba": 1.16, "Zn": -0.74, "Sn": -1.58}, "mean_basin_volumes_Å3": {"Ba": 33.9, "Zn": 35.1, "Sn": 50.3}}, "ground_state": {"method": "r²SCAN", "program": "our DFT code", "energy_above_hull_meV_per_atom": 86, "magnetic_order": "none"}, "notes_on_the_results": {"notes": ["The remaining notes are on the crystal's structure and ground state.", "The ground state's bands, in r²SCAN, touch or overlap only slightly, and that functional can close a real gap."]}, "run_times": {"this_property": ["Our DFT code, r²SCAN single point with Bader charges (8 atoms, 300 k-points): 29 s on 16 vCPUs (Intel Xeon)."]}}